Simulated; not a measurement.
{"formula": "V5Mo2", "space_group": "C2/m", "property": "surface energy and work function", "of": {"face": "(0 0 1)", "termination": "half a plane of V, with V at 0.69 Å, Mo at 1.47 Å, V at 2.18 Å, V at 2.89 Å and Mo at 3.61 Å beneath it as cut"}, "method": {"name": "r²SCAN on a slab", "program": "dft", "known_error": "In our r²SCAN tests, work functions were 0.2 eV too low on average and up to 0.7 (37 faces of 16 crystals), and five elements' mean surface energies within 21% of measurement; compounds' are untested."}, "notes": ["The surface stress is rough: in our test on one face of a metal, it went from 0.8 to 1.9 N/m with the mesh and the thickness.", "The cut leaves half of one plane on each side, and a face that ends in a whole plane can have very different values.", "The cut breaks 47.0 V–V (2.56 to 3.04 Å), 20.9 V–Mo (2.60 to 2.66 Å) and 5.2 Mo–Mo (3.07 Å) bonds per nm², for the two new faces together.", "The slab is bare and stoichiometric. A learned potential (PET-OMat) chose its cut and starting positions, from which r²SCAN relaxed it. A reconstruction may have been missed, and no other thickness was tried."], "values": {"surface_energy_J_per_m2": 3.2, "work_function_eV": 3.87, "tensile_surface_stress_averaged_over_directions_N_per_m": 2.1, "outer_atoms_move_out_from_slab_middle_A": {"V": -0.37}}, "structure": {"cell": {"a": 9.118, "b": 4.199, "c": 5.126, "beta": 97.94}, "sites": [["V", "2a", 0, 0, 0], ["V", "4i", 0.1474, 0, 0.5698], ["V", "4i", 0.289, 0, 0.1352], ["Mo", "4i", 0.4273, 0, 0.7111]], "relaxed_in": "r²SCAN", "starting_structure": "a guess, made by putting other elements into another crystal's structure, and relaxing or resizing it with learned potentials", "slab": {"atoms": 42, "thickness_A": 15.2, "surface_cell": {"a": 5.02, "b": 7.78, "gamma": 101.2}}}, "ground_state": {"method": "r²SCAN", "program": "dft", "energy_above_hull_meV_per_atom": 4, "magnetic_order": "none"}, "notes_on_the_results": {"notes": ["Another cut of this face gives 3.17 J/m², as the mean of its two sides.", "Another cut of this face gives 3.16 J/m², as the mean of its two sides."]}, "run_times": {"this_property": ["The learned potential PET-OMat, first guess at the structure, which DFT may not use (7 atoms): 11 s on 4 vCPUs (AMD EPYC).", "The learned potential PET-OMat, screening and relaxations of candidate slabs, 4 runs (at most 112 atoms): from 35 s (1 face) to 2.5 min (16 faces) on 16 vCPUs (AMD EPYC), summing to 4.4 min.", "r²SCAN relaxation in a fixed cell, 7 runs (cell with vacuum): from 54 s (21 atoms, 72 k-points, 6 steps) to 7.0 min (42 atoms, 40 k-points, 10 steps) on 16 vCPUs (Intel Xeon), summing to 20 min.", "r²SCAN single point, 12 runs: from 28 s (7 atoms, 13×13×13 k-mesh) to 3.0 min (42 atoms, 77 k-points, cell with vacuum) on 16 vCPUs, summing to 17 min.", "Together these used 11 vCPU-hours.", "These runs were for 7 cuts of its faces together."]}}